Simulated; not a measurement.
{"formula": "BaSrZn2O2Se2", "space_group": "P3m1", "property": "point defect", "of": {"defect": "N on Se's site", "site": ["Se", "1b", "1/3", "2/3", 0.2145]}, "method": {"name": "DD-RSH-CAM supercell at one k-point, with the atoms held where r²SCAN left them after a search in PBEsol, and corrected for its size", "program": "VASP 6.6.1, with our DFT code for the band gap and the permittivities, and pydefect 0.10.1 for the correction", "known_error": "Four deep acceptors' levels were 0.4 to 1.2 eV deeper than measured."}, "notes": ["The remaining notes are on the crystal's structure and ground state.", "The gap in r²SCAN is typically 20 to 30% too narrow, by our tests."], "caution": "Some of these results are doubtful; see the notes after them.", "values": {"stable_charges": null, "transition_levels": null}, "structure": {"cell": {"a": 4.091, "c": 12.048}, "sites": [["Ba", "1a", 0, 0, 0], ["Sr", "1b", "1/3", "2/3", 0.4996], ["Zn", "1c", "2/3", "1/3", 0.2891], ["Zn", "1c", "2/3", "1/3", 0.7716], ["O", "1c", "2/3", "1/3", 0.4456], ["O", "1c", "2/3", "1/3", 0.9285], ["Se", "1a", 0, 0, 0.6974], ["Se", "1b", "1/3", "2/3", 0.2145]], "relaxed_in": "r²SCAN", "starting_structure": "a calculated one from the Open Quantum Materials Database"}, "ground_state": {"method": "r²SCAN", "program": "our DFT code", "energy_above_hull_meV_per_atom": 24, "magnetic_order": "none"}, "notes_on_the_results": {"notes": ["Charges from +1 to −1 were calculated, in a supercell of 56 atoms whose images lie 10.8 Å apart. There, at one mean-value k-point, away from Γ, VASP relaxed ten defect structures with PBEsol, and then, with r²SCAN, the best at each charge that the defect held. A relaxation stops, often at its first step in the second functional, once it is predicted to gain under 4 meV more in the first or 8 meV in the second, and that gain is counted. One that runs out of steps may have up to 50 meV left. The size correction (after Kumagai and Oba) uses a static permittivity of 9.0 to 11.9 by axis. Of two sites it is on the one that is lowest at a charge of −1, by 0.02 eV in PBEsol. Its other charges were started only there, and on another site its levels may differ.", "VASP then ran DD-RSH-CAM on three of the defect's structures and on the perfect cell, with the atoms held. Those are the states that were stable in r²SCAN or might become so, and the hybrid hasn't tested any other charge. The valence-band top is the perfect cell's highest level, moved by r²SCAN's step from its k-point to the true top, and the gap of 4.0 eV is DD-RSH-CAM's by our DFT code. DD-RSH-CAM's share of exact exchange falls from 100% at short range to 20% at long range, which is the inverse of the crystal's electronic permittivity, and is half way between at 0.4 Å.", "Its levels in DD-RSH-CAM aren't settled, since not every run finished soundly.", "Counting from the valence-band top, the study from r²SCAN's energies, in HSE06's gap of 3.1 eV, has (0/−1) at 1.06 eV. That puts (0/−1) 2.08 eV below HSE06's conduction-band bottom.", "These further numbers aren't settled. By DD-RSH-CAM's own states, at 0 and −1, (0/−1) lies 1.89 eV above the valence-band top."]}, "run_times": {"this_property": ["Our DFT code, r²SCAN DFPT permittivity and Born charges with their ground state (8 atoms, 144 k-points, further k-points of its own for the field's response): 32 s on 16 vCPUs (AMD EPYC).", "Our DFT code, RPA@r²SCAN dielectric matrix at one q-point with its ground state (8 atoms, 4 k-points, 728 empty bands, 150 eV screening cutoff): 8 s on 16 vCPUs (AMD EPYC).", "Our DFT code, DD-RSH-CAM single point (8 atoms, 72 k-points): 36 s on 16 vCPUs (AMD EPYC).", "Our DFT code, r²SCAN single point (8 atoms, 72 k-points): 9 s on 4 vCPUs (AMD EPYC).", "Our DFT code, HSE06 single point (8 atoms, 72 k-points): 26 s on 16 vCPUs (AMD EPYC).", "Our DFT code, r²SCAN single point with band energies (8 atoms, 144 k-points, bands at 4 k-points): 9 s on 4 vCPUs (AMD EPYC).", "Our DFT code, r²SCAN DFPT Γ-point phonons, permittivity and Born charges with their ground state (8 atoms, 144 k-points, further k-points of its own for the field's response): 45 s on 16 vCPUs (AMD EPYC).", "pydefect, finite-size charge corrections, 10 runs: 2 to 4 s each on 4 vCPUs (AMD EPYC), summing to 28 s.", "Its runs, timed or not, include those on the perfect crystal, and the semilocal search for the defect's structures."]}}